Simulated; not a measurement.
{"formula": "VCr2Pd9", "space_group": "P4/mmm", "property": "magnetic ground state among collinear orders", "method": {"name": "r²SCAN", "program": "dft", "known_error": "On metals of V to Ni other than oxides and halides in our tests, it told rightly whether a magnet has a net moment or is an antiferromagnet in 82 of 96, made strong magnets' net moments 14% too large on average, and gave moments to 13 of 22 that have no magnetic order. Its competing phases and elements may have used any of our builds. Put on one zero, their energies agreed within 0.13 meV per atom in nine of ten, but about one magnetic run in fifty ended in another state."}, "notes": ["The moments are spins alone, and a site's is that within a sphere whose radius is about 0.4 of its atom's shortest bond.", "A label such as Pd1 counts that element's sites, in the structure's order.", "The polarisation is averaged over about 0.1 eV.", "Moments that are too large can reverse the polarisation's sign, as they do in iron.", "r²SCAN puts the magnetic metals Cr, Fe and Co too low in energy beside many of their compounds, so one that has been made can seem unstable, most of all where that element is among its competing phases.", "In our tests r²SCAN made most magnetic metals' net moments too large, a few by over half. A weak moment can be several times too large, and even a large one may not be real."], "caution": "Some of these results are doubtful; see the notes after them.", "structure": {"cell": {"a": 3.879, "c": 11.729}, "sites": [["V", "1a", 0, 0, 0], ["Cr", "2g", 0, 0, 0.3355], ["Pd", "1c", 0.5, 0.5, 0], ["Pd", "2e", 0, 0.5, 0.5], ["Pd", "2h", 0.5, 0.5, 0.3314], ["Pd", "4i", 0, 0.5, 0.1631]], "relaxed_in": "r²SCAN", "starting_structure": "a calculated one from the Alexandria database"}, "values": {"magnetic_order": "ferrimagnetic", "kind_of_order_is_decided_in_this_method": true, "net_moment_μB_per_formula_unit": 1.35, "magnetisation_T": 0.089, "site_moments_μB": {"V": 1.66, "Cr": [3.46, -3.46], "Pd1": -0.11, "Pd3": -0.05, "Pd4": -0.08}, "spin_polarisation_at_fermi_level_percent": 25, "list_of_orders": [{"order": "the ground state's order (spins opposed in all of the Cr–Cr pairs at 3.84 Å, half of the Cr–V pairs at 3.89 Å and none of the V–V pairs at 3.89 Å)", "energy_meV_per_magnetic_atom": -69}, {"order": "spins opposed in none of the Cr–Cr pairs at 3.84 Å, all of the Cr–V pairs at 3.89 Å and all of the V–V pairs at 3.89 Å", "energy_meV_per_magnetic_atom": -63}, {"order": "spins opposed in all of the Cr–Cr pairs at 3.84 Å, none of the Cr–V pairs at 3.89 Å and all of the V–V pairs at 3.89 Å", "energy_meV_per_magnetic_atom": -50}, {"order": "Cr opposed to V (spins opposed in none of the Cr–Cr pairs at 3.84 Å, all of the Cr–V pairs at 3.89 Å and none of the V–V pairs at 3.89 Å)", "energy_meV_per_magnetic_atom": -26}, {"order": "parallel spins (1.0 μB on V)", "energy_meV_per_magnetic_atom": 0}]}, "ground_state": {"method": "r²SCAN", "program": "dft", "energy_above_hull_meV_per_atom": 2}, "notes_on_the_results": {"notes": ["By their coarse meshes of k-points, the list's energies can be several meV off.", "Spins are opposed in all of the Cr–Cr pairs at 3.86 Å and in all at 3.88 Å.", "This is the lowest state found from 13 collinear starts. The list's distances and energies, per V or Cr atom, are from rougher runs with fewer k-points, on the structure relaxed from parallel spins. With the two compared states relaxed and with the full k-points, this state lies 46 meV per V or Cr atom below the state that parallel spins led to. The list leaves out further states, from −14.3 up.", "In its magnetic order, a distortion shifts atoms by up to 0.03 Å, which is averaged out in the structure that is given."]}}